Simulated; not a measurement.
{"formula": "Cs2PbZn2Te4", "space_group": "C2/m", "property": "refractive index and optical absorption", "method": {"name": "r²SCAN+rVV10 by independent particles, moved to HSE06's gap, without excitons, local fields, phonons or spin–orbit coupling", "program": "dft", "known_error": "In our tests on 54 crystals with direct gaps over 1.2 eV, it missed the refractive index measured below the gap by 3% on average, while Abbe numbers were about a quarter too high, and absorption near the edge was often only half the measured."}, "notes": ["If p, d or f levels of Pb and Te form a band edge, spin–orbit coupling mixes them, which can brighten a weak or forbidden transition, though not one that parity forbids, and can shrink the spread between polarisations.", "The onsets share the error of HSE06's gap. In our tests on 56 compounds of Tl, Pb or Bi, HSE06 without spin–orbit coupling missed the measured gap by 0.5 eV on average, and was usually too wide.", "The remaining notes are on the crystal's structure and ground state.", "Without spin–orbit coupling, a narrow gap in r²SCAN+rVV10 of a compound of Sb, Te, Hg or Tl can be too wide as well as too narrow.", "With spin–orbit coupling a gap in r²SCAN+rVV10 is usually too narrow, so it needn't be nearer the real one than the gap without."], "caution": "Some of these results are doubtful; see the notes after them.", "structure": {"cell": {"a": 17.118, "b": 4.504, "c": 8.898, "beta": 109.37}, "sites": [["Cs", "4i", 0.1319, 0, 0.5436], ["Pb", "2a", 0, 0, 0], ["Zn", "4i", 0.3291, 0, 0.028], ["Te", "4i", 0.2031, 0, 0.1586], ["Te", "4i", 0.4753, 0, 0.2403]], "relaxed_in": "r²SCAN+rVV10", "starting_structure": "a calculated one from the Alexandria database"}, "values": {"refractive_index_at_long_wavelengths": 2.68, "electronic_permittivity": 7.18, "refractive_index_at_589_nm": 3.04, "refractive_index_at_589_nm_by_polarisation": {"nearly perpendicular to the ab plane": 2.86, "along b": 3.05, "at 5° from a": 3.22}, "birefringence_at_long_wavelengths": 0.159, "birefringence_at_589_nm": 0.36, "abbe_number": null, "onset_of_direct_absorption_at_1_per_μm_eV": 2.18, "onset_above_band_gap_eV": 0.78, "onset_of_direct_absorption_at_10_per_μm_eV": 3.03, "direct_absorption_at_589_nm_per_μm": 0.64, "efficiency_of_an_ideal_solar_cell_0.5_μm_thick_by_direct_absorption_percent": 13.1}, "ground_state": {"method": "r²SCAN+rVV10", "program": "dft", "energy_above_hull_meV_per_atom": 13, "magnetic_order": "none"}, "notes_on_the_results": {"notes": ["Every transition is moved up by 0.42 eV, which makes the least direct gap 1.73 eV, as in HSE06. The band gap in HSE06 is 1.40 eV, and without phonons nothing is absorbed between the two.", "The transition across r²SCAN+rVV10's least direct gap, at Γ, is weak: its Kane energy 2|p|²/m is 0.12 eV, as a mean over polarisations. The first transition at that point whose mean Kane energy is 1 eV or more lies 1.30 eV higher.", "Direct absorption that is under 1 per μm, but can still matter in a thick piece, begins at the least direct gap of 1.73 eV.", "Some polarisation reaches 1 per μm at 2.11 eV, and at 2.49 eV all of them do, a spread of 0.38 eV. The first polarisation lies at 9° from a and the last at 9° from c, 89° apart.", "Up to 9 eV, the mean ε₂, smoothed by 0.1 eV, has a peak of 16 at 4.2 eV.", "Light of 589 nm lies above the direct gap, so the index there is the real part of a complex one, which we haven't tested and which can change fast with the wavelength. The mean index rises by 0.2867 from 656 to 486 nm, for an Abbe number of 7.1, which doesn't count, since the crystal absorbs at or near those wavelengths.", "Sunlight (AM1.5G) offers 32.9 mA/cm² above the band gap of 1.40 eV, of which a film 500 nm thick on a mirror, with no reflection at its front, absorbs 13.2 by direct transitions. With only the radiative loss of a perfect absorber with that gap, a film's efficiency would be 13.1%. With so indirect a gap a real film also absorbs with a phonon's help, as silicon does, and could be far more efficient.", "Spin–orbit coupling, which is left out, narrows the least direct gap by 0.23 eV, and may move the onsets by as much. The absorption at 589 nm could then be much stronger."]}, "run_times": {"this_property": ["HSE06 single point with band energies (9 atoms, 60 k-points, bands at 4 k-points): 61 s on 16 vCPUs (Intel Xeon).", "r²SCAN+rVV10 single point with independent-particle optics (9 atoms, 60 k-points, 30-point k-mesh for the optics, 116 bands, k·p interpolation between the k-points): 1.8 min on 4 vCPUs (AMD EPYC).", "r²SCAN+rVV10 single point with independent-particle optics (9 atoms, 60 k-points, 1 k-point for the optics, 16 empty bands): 48 s on 4 vCPUs (AMD EPYC).", "Together these used 27 vCPU-minutes."]}}